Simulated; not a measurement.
{"material": "GaN with Zn on 8.33% of the cation sites and Ti on 8.33% of the cation sites, stress-free", "series": ["Wurtzites with 4 Zn on cation sites and 4 Ti on cation sites, in a cell of 48 formula units, stress-free: the host changes", "GaN with 4 X on cation sites and 4 Ti on cation sites, in a cell of 48 formula units, stress-free: the element X changes", "GaN with n Zn on cation sites and n Ti on cation sites, in a cell of 48 formula units, stress-free: the number n changes", "GaN with 4 Zn on cation sites and 4 X on cation sites, in a cell of 48 formula units, stress-free: the element X changes"], "method": "Plane-wave PAW DFT in our DFT code, with static nuclei, in a neutral periodic cell of 48 formula units, Ga40Zn4Ti4N48. Structures were searched with the learned potential PET-MAD, which also proposed the steps, and relaxed on r²SCAN+rVV10's forces at the k-point (¼, ¼, ¼). Values in r²SCAN, PBEsol and LDA are each relaxed again in that functional, on its own lattice, and HSE06's are single points on the r²SCAN+rVV10 structures. Energies, gaps and charges are taken on four k-points that include Γ, after a search for lower electronic states, which also tries spin in the main method, and in the others if the gap is narrow. A gap is between the last filled and the first empty level there, a defect's included. The smooth cutoff is centred at 570 eV, or 510 eV in HSE06. The cell's size and c/a are free, and it keeps its hexagonal or cubic shape. The cations are in one fixed quasi-random arrangement. Coordinations are Hoppe's effective ones, with their weighted bond lengths. The layered structure is the wurtzite's own cell, relaxed with each column's mean buckling held at zero, so it needn't be a minimum. Rock salt and zinc blende have a quasi-random arrangement of their own. Two cells' levels are lined up by the mean electrostatic potential at their N atoms. There is no vibrational, surface or interface energy.", "known_errors": ["The checks against measurements give mean differences, for r²SCAN+rVV10 unless another method is named. Our marks were set beforehand. A value's is in brackets, and changes between compositions or stresses have to be within 50% of their size, with 80% going the right way.", "The lattice constant a, against AlScN and GaScN films: 0.8% off on 13 values (mark 1%); the changes are 31% off; 9 of 9 go the right way. This met our marks.", "The ratio c/a, against AlScN, AlBN, GaScN and ZnMgO films: 0.9% off on 20 values (mark 1.5%); the changes are 33% off; 12 of 12 go the right way. This met our marks.", "The HSE06 gap, against AlScN, AlBN, AlYN and ZnMgO films: 12% off on 13 values (mark 10%); the changes are 39% off; 7 of 8 go the right way. This missed our marks.", "The dopant's share past which rock salt is lower than wurtzite, against where it first appears in films: 33% off on 4 values (mark 25%). This missed our marks. It's 49% against 35 to 40% in AlScN, 37% against 58% in ZnMgO, and 19% against 30% in AlCrN.", "Other dopants weren't checked, nor the effects of vacancies or strain.", "VASP's r²SCAN+rVV10 differs by 1% on 7 energies (of 339 meV per formula unit on average).", "In undoped crystals, on 33 energies (of 350 meV per formula unit on average), the differences from the RPA are 3% for r²SCAN+rVV10, 5% for r²SCAN, 9% for PBEsol, 6% for LDA and 4% for HSE06.", "A doped cell's stress-free phases are searched twice, the second time harder. So a lower form may remain.", "Another quasi-random arrangement of the dopants changed 36 energies between phases by 5% on average, and 27 meV per formula unit at most."], "energy_over_the_wurtzite_phase_meV_per_formula_unit": {"layered hexagonal (held flat)": {"r²SCAN+rVV10": 373.4, "r²SCAN": 380.8, "PBEsol": 352.9, "LDA": 365.4, "HSE06": 377.1, "methods_agree_on_the_sign": "yes"}, "rock salt": {"r²SCAN+rVV10": 715.4, "r²SCAN": 771.1, "PBEsol": 689.1, "LDA": 700.7, "HSE06": 779.4, "methods_agree_on_the_sign": "yes"}, "zinc blende": {"r²SCAN+rVV10": -0.2, "r²SCAN": 0.4, "PBEsol": -2.1, "LDA": -3.7, "HSE06": 5.1, "methods_agree_on_the_sign": "no"}}, "lowest_of_these": {"r²SCAN+rVV10": "zinc blende or wurtzite (within 2 meV)", "r²SCAN": "wurtzite or zinc blende (within 2 meV)", "PBEsol": "zinc blende", "LDA": "zinc blende", "HSE06": "wurtzite"}, "changes": {"from": "GaN, stress-free", "the layered hexagonal (held flat) phase's energy over the wurtzite phase's, in meV per formula unit": {"r²SCAN+rVV10": -116.8, "r²SCAN": -114.6, "PBEsol": -115.2, "LDA": -121.6, "HSE06": -112.6, "methods_agree_on_the_sign": "yes"}, "the rock salt phase's energy over the wurtzite phase's, in meV per formula unit": {"r²SCAN+rVV10": -175.9, "r²SCAN": -176.0, "PBEsol": -171.4, "LDA": -179.9, "HSE06": -175.7, "methods_agree_on_the_sign": "yes"}, "the zinc blende phase's energy over the wurtzite phase's, in meV per formula unit": {"r²SCAN+rVV10": -13.9, "r²SCAN": -13.6, "PBEsol": -13.7, "LDA": -14.5, "HSE06": -13.8, "methods_agree_on_the_sign": "yes"}, "the wurtzite phase's gap, in eV": {"r²SCAN+rVV10": -0.49, "r²SCAN": -0.46, "PBEsol": -0.28, "LDA": -0.57, "HSE06": -0.47, "methods_agree_on_the_sign": "yes"}, "the wurtzite phase's last filled and first empty levels, in eV": {"HSE06": [0.29, -0.18]}}, "phases": {"wurtzite": {"search": "PET-MAD relaxed 51 starts, of which 51 kept this phase, and r²SCAN+rVV10 refined 2.", "r²SCAN+rVV10": {"a_A": 3.196, "c_A": 5.174, "c_over_a": 1.619, "mean_u": 0.3782, "least_and_most_buckling_of_a_column_A": [0.59, 0.67], "volume_per_cation_site_A3": 22.88, "by_element": {"Ga": {"coordination": 4.0, "bond_A": 1.944, "bader_charge_e": 1.67}, "Zn": {"coordination": 4.0, "bond_A": 2.022, "bader_charge_e": 1.12}, "Ti": {"coordination": 4.0, "bond_A": 1.927, "bader_charge_e": 2.04}, "N": {"coordination": 4.0, "bond_A": 1.948, "bader_charge_e": -1.65}}}, "r²SCAN": {"a_A": 3.203, "c_A": 5.185}, "PBEsol": {"a_A": 3.199, "c_A": 5.182}, "LDA": {"a_A": 3.169, "c_A": 5.137}, "gap_eV": {"r²SCAN+rVV10": 1.88, "r²SCAN": 1.9, "PBEsol": 1.61, "LDA": 1.56, "HSE06": 2.79}}, "layered hexagonal (held flat)": {"r²SCAN+rVV10": {"a_A": 3.32, "c_A": 4.669, "c_over_a": 1.406, "mean_u": 0.5, "least_and_most_buckling_of_a_column_A": [0.0, 0.0], "volume_per_cation_site_A3": 22.28, "by_element": {"Ga": {"coordination": 3.6, "bond_A": 1.947, "bader_charge_e": 1.7}, "Zn": {"coordination": 3.4, "bond_A": 1.993, "bader_charge_e": 1.14}, "Ti": {"coordination": 4.1, "bond_A": 1.963, "bader_charge_e": 2.07}, "N": {"coordination": 3.6, "bond_A": 1.952, "bader_charge_e": -1.69}}}, "r²SCAN": {"a_A": 3.321, "c_A": 4.706}, "PBEsol": {"a_A": 3.323, "c_A": 4.687}, "LDA": {"a_A": 3.294, "c_A": 4.637}, "gap_eV": {"r²SCAN+rVV10": 1.87, "r²SCAN": 1.85, "PBEsol": 1.5, "LDA": 1.58, "HSE06": 2.75}, "last_filled_and_first_empty_levels'_shifts_from_the_wurtzite_phase_eV": {"HSE06": [0.29, 0.25]}}, "rock salt": {"search": "PET-MAD relaxed 51 starts, of which 51 kept this phase, and r²SCAN+rVV10 refined 2.", "r²SCAN+rVV10": {"a_A": 4.225, "volume_per_cation_site_A3": 18.85, "by_element": {"Ga": {"coordination": 6.0, "bond_A": 2.105, "bader_charge_e": 1.75}, "Ti": {"coordination": 5.7, "bond_A": 2.075, "bader_charge_e": 2.1}, "Zn": {"coordination": 6.0, "bond_A": 2.183, "bader_charge_e": 1.22}, "N": {"coordination": 5.9, "bond_A": 2.108, "bader_charge_e": -1.74}}}, "r²SCAN": {"a_A": 4.234}, "PBEsol": {"a_A": 4.233}, "LDA": {"a_A": 4.194}, "gap_eV": {"r²SCAN+rVV10": 1.47, "r²SCAN": 1.46, "PBEsol": 0.89, "LDA": 0.91, "HSE06": 2.3}, "last_filled_and_first_empty_levels'_shifts_from_the_wurtzite_phase_eV": {"HSE06": [0.0, -0.49]}}, "zinc blende": {"search": "PET-MAD relaxed 51 starts, of which 51 kept this phase, and r²SCAN+rVV10 refined 2.", "r²SCAN+rVV10": {"a_A": 4.505, "volume_per_cation_site_A3": 22.86, "by_element": {"Ga": {"coordination": 4.0, "bond_A": 1.945, "bader_charge_e": 1.65}, "Ti": {"coordination": 4.0, "bond_A": 1.922, "bader_charge_e": 2.03}, "Zn": {"coordination": 4.0, "bond_A": 2.019, "bader_charge_e": 1.11}, "N": {"coordination": 4.0, "bond_A": 1.948, "bader_charge_e": -1.64}}}, "r²SCAN": {"a_A": 4.515}, "PBEsol": {"a_A": 4.511}, "LDA": {"a_A": 4.469}, "gap_eV": {"r²SCAN+rVV10": 1.89, "r²SCAN": 1.89, "PBEsol": 1.47, "LDA": 1.67, "HSE06": 2.8}, "last_filled_and_first_empty_levels'_shifts_from_the_wurtzite_phase_eV": {"HSE06": [0.12, 0.13]}}}, "r²SCAN+rVV10_structure_of_the_wurtzite_phase": {"cell_A": [[9.587, 0.0, 0.0], [0.0, 11.07, 0.0], [0.0, 0.0, 10.347]], "fractional_positions": {"Ga": "0.9986 0.9990 0.9986; 0.1674 0.2483 0.9985; 0.0023 0.1645 0.2512; 0.1656 0.4121 0.2515; 0.0015 0.9991 0.5020; 0.1682 0.2455 0.5030; 0.9997 0.1661 0.7505; 0.1666 0.4147 0.7491; 0.0015 0.5001 0.9960; 0.1665 0.7513 0.9956; 0.0000 0.6677 0.2534; 0.1664 0.9206 0.2524; 0.9997 0.5009 0.5043; 0.1628 0.7553 0.5039; 0.0009 0.6678 0.7495; 0.1675 0.9174 0.7506; 0.3348 0.9991 0.9976; 0.5010 0.2498 0.9980; 0.3335 0.1659 0.2513; 0.4985 0.4112 0.2513; 0.4991 0.2452 0.5040; 0.3351 0.1640 0.7504; 0.3335 0.4994 0.9971; 0.4986 0.7517 0.9920; 0.5012 0.9242 0.2530; 0.5017 0.7562 0.5028; 0.4990 0.9172 0.7503; 0.8317 0.2482 0.9960; 0.6646 0.1639 0.2516; 0.6661 0.9994 0.5021; 0.8335 0.2460 0.5025; 0.6649 0.1664 0.7511; 0.8323 0.4165 0.7502; 0.6641 0.4993 0.9926; 0.8344 0.7523 0.9956; 0.8326 0.9216 0.2525; 0.6679 0.4994 0.5038; 0.8357 0.7527 0.5027; 0.6667 0.6674 0.7482; 0.8336 0.9175 0.7511", "Zn": "0.3328 0.0007 0.5030; 0.5005 0.4147 0.7499; 0.3337 0.6684 0.7504; 0.6668 0.0002 0.9987", "Ti": "0.3318 0.6680 0.2447; 0.3328 0.4994 0.4997; 0.8345 0.4150 0.2479; 0.6681 0.6685 0.2478", "N": "0.9994 0.0004 0.1881; 0.1659 0.2496 0.1879; 0.0001 0.1665 0.4388; 0.1649 0.4166 0.4399; 0.9998 0.0014 0.6894; 0.1661 0.2488 0.6903; 0.9996 0.1670 0.9397; 0.1669 0.4160 0.9392; 0.9996 0.4994 0.1898; 0.1656 0.7495 0.1901; 0.9990 0.6649 0.4394; 0.1606 0.9146 0.4360; 0.9997 0.4993 0.6905; 0.1609 0.7529 0.6881; 0.0003 0.6655 0.9402; 0.1656 0.9169 0.9411; 0.3330 0.9999 0.1880; 0.5007 0.2491 0.1889; 0.3330 0.1733 0.4356; 0.5023 0.4171 0.4395; 0.3323 0.9990 0.6959; 0.4996 0.2440 0.6878; 0.3334 0.1671 0.9405; 0.4980 0.4176 0.9465; 0.3317 0.4999 0.1946; 0.5009 0.7499 0.1909; 0.3328 0.6683 0.4322; 0.5053 0.9152 0.4369; 0.3261 0.4969 0.6761; 0.5061 0.7517 0.6862; 0.3320 0.6651 0.9489; 0.4954 0.9137 0.9378; 0.6679 0.0007 0.1940; 0.8339 0.2516 0.1902; 0.6676 0.1672 0.4393; 0.8349 0.4154 0.4336; 0.6682 0.0000 0.6895; 0.8339 0.2509 0.6890; 0.6667 0.1729 0.9372; 0.8340 0.4177 0.9412; 0.6674 0.5005 0.1910; 0.8333 0.7502 0.1899; 0.6688 0.6657 0.4322; 0.8343 0.9168 0.4402; 0.6730 0.5030 0.6871; 0.8341 0.7501 0.6890; 0.6672 0.6666 0.9405; 0.8391 0.9137 0.9370"}}, "run_times": ["one phase's search with PET-MAD, and its r²SCAN+rVV10 relaxations in our DFT code (96 atoms): 126 s on 4 vCPUs (AMD EPYC).", "one phase's search with PET-MAD, and its r²SCAN+rVV10 relaxations in our DFT code, 5 runs (96 atoms): 112 to 256 s each on 8 vCPUs (AMD EPYC).", "one route's r²SCAN+rVV10 relaxations and elastic bands in our DFT code, with starts and steps from PET-MAD (96 atoms): 787 s on 8 vCPUs (AMD EPYC).", "r²SCAN+rVV10 single points in our DFT code, with a search for lower electronic states and Bader charges (96 atoms): 657 s on 16 vCPUs (Intel Xeon).", "the phases, bands and saddle relaxed again in r²SCAN, in our DFT code, with steps from PET-MAD (96 atoms): 842 s on 8 vCPUs (AMD EPYC).", "r²SCAN single points in our DFT code, with a search for lower electronic states (96 atoms): 270 s on 16 vCPUs (AMD EPYC).", "the phases, bands and saddle relaxed again in PBEsol, in our DFT code, with steps from PET-MAD (96 atoms): 556 s on 8 vCPUs (AMD EPYC).", "PBEsol single points in our DFT code, with a search for lower electronic states (96 atoms): 66 s on 16 vCPUs (AMD EPYC).", "the phases, bands and saddle relaxed again in LDA, in our DFT code, with steps from PET-MAD (96 atoms): 402 s on 8 vCPUs (AMD EPYC).", "LDA single points in our DFT code, with a search for lower electronic states (96 atoms): 62 s on 16 vCPUs (AMD EPYC).", "HSE06 single points in our DFT code, with a search for lower electronic states (96 atoms): 52 s on one H200."]}